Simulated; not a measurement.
{"formula": "Li2CdRuF8", "space_group": "Cmmm", "property": "magnetic ground state among collinear orders", "method": {"name": "r²SCAN", "program": "dft", "known_error": "On insulators without a U in our tests, it told rightly whether a magnet has a net moment or is an antiferromagnet in 124 of 135, missed measured ordered moments by 0.4 μB on average, and gave an order to 9 of 22 that really have none. Its competing phases and elements may have used any of our builds. Put on one zero, their energies agreed within 0.13 meV per atom in nine of ten, but about one magnetic run in fifty ended in another state."}, "notes": ["The moments are spins alone, and a site's is that within a sphere whose radius is about 0.4 of its atom's shortest bond. That holds only a third to three quarters of a 4d or 5d ion's spin.", "A label such as F2 counts that element's sites, in the structure's order."], "caution": "Some of these results are doubtful; see the notes after them.", "values": {"magnetic_order": "antiferromagnetic", "kind_of_order_is_decided_in_this_method": true, "net_moment_μB_per_formula_unit": 0.0, "site_moments_μB": {"Ru": [1.13, -1.13], "F2": [0.13, -0.13]}, "list_of_orders": [{"order": "the ground state's order (spins opposed in all of the Ru–Ru pairs at 4.65 Å and half at 6.75 Å)", "energy_meV_per_magnetic_atom": -1.0}, {"order": "spins opposed in all of the Ru–Ru pairs at 4.65 Å and none at 6.75 Å", "energy_meV_per_magnetic_atom": -1.0}, {"order": "spins opposed in half of the Ru–Ru pairs at 4.65 Å and all at 6.75 Å", "energy_meV_per_magnetic_atom": -0.6}, {"order": "spins opposed in half of the Ru–Ru pairs at 4.65 Å and half at 6.75 Å", "energy_meV_per_magnetic_atom": -0.6}, {"order": "parallel spins", "energy_meV_per_magnetic_atom": 0}]}, "structure": {"cell": {"a": 6.393, "b": 6.746, "c": 6.751}, "sites": [["Li", "4k", 0, 0, 0.2131], ["Cd", "2b", 0.5, 0, 0], ["Ru", "2c", 0.5, 0, 0.5], ["F", "4i", 0, 0.1866, 0], ["F", "4j", 0, 0.2229, 0.5], ["F", "8o", 0.2961, 0, 0.2835]], "relaxed_in": "r²SCAN", "starting_structure": "a calculated one from the Alexandria database"}, "ground_state": {"method": "r²SCAN", "program": "dft", "energy_above_hull_meV_per_atom": 51}, "notes_on_the_results": {"notes": ["By their coarse meshes of k-points, the list's energies can be several meV off.", "Spins are opposed in all of the Ru–Ru pairs at 4.65 Å and in none at 6.39 Å.", "This is the lowest state found from seven collinear starts. The list's distances and energies, per Ru, are from rougher runs with fewer k-points, on the structure relaxed from parallel spins. With the full k-points, and relaxed only where that promised a gain, this state lies 1.0 meV per Ru below parallel spins. Relaxing this order promised next to no gain, so its structure is the one to which the parallel start relaxed. The list leaves out further states, from 0.0 up.", "Without a U, the gap in r²SCAN of a compound with moments on an open d shell can be several times too narrow.", "The ground state leaves out spin–orbit coupling, which is strong on Ru, and can change or remove the moments, and with them the order and any gap."]}}